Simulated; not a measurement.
{"formula": "Zr6InBi", "space_group": "Amm2", "property": "relaxed structure and formation energy", "method": {"name": "r²SCAN", "program": "our DFT code", "known_error": "On alloys and other crystals with few anions or none in our tests, it missed measured formation enthalpies by 0.05 eV per atom and volumes by 1.5% on average. Its competing phases and elements may have used any of our builds. Put on one zero, their energies agreed within 0.13 meV per atom in nine of ten, but about one magnetic run in fifty ended in another state."}, "notes": ["A learned potential took the relaxation's first steps, and DFT finished it. No distortion of lower symmetry was looked for, except any that an order of spins or orbitals brings, so the crystal may be unstable against one.", "The values with spin–orbit coupling rest on a further run, with no atom moved. All the others leave it out. In our tests on six compounds, our DFT code and VASP differed by 0.01 eV per atom on average in the coupling's effect on the formation energy.", "The hull is built from a list of measured and predicted phases of these elements, in the same method. Most of those were relaxed by a learned potential and then loosely by DFT, which in a few left the potential's cell as it was.", "In our tests the cohesive energies of 22 transition metals missed by 0.4 eV per atom on average, and a compound carries its elements' errors in proportion.", "Without spin–orbit coupling, which lowers free atoms of Tl, Pb, Bi and Po, the cohesive energy is too high.", "The states at the Fermi level are averaged over about 0.1 eV.", "A label such as Zr1 counts that element's sites, in the structure's order.", "The formation energy is relative to ω-Zr (lower in r²SCAN than its usual form), tetragonal In and rhombohedral Bi.", "Our list of phases has no other structure of this formula, so none was compared."], "caution": "Some of these results are doubtful; see the notes after them.", "values": {"formation_energy_eV_per_atom": -0.272, "energy_above_hull_meV_per_atom": 39, "cohesive_energy_eV_per_atom": 5.12, "band_gap_eV": 0.0, "states_at_fermi_level_per_eV_per_atom": 0.68, "unenhanced_sommerfeld_coefficient_mJ_per_K2_per_mol_of_atoms": 1.61, "density_g_per_cm3": 7.93, "volume_Å3_per_atom": 22.8, "magnetic_order": "none", "formation_energy_with_spin_orbit_eV_per_atom": -0.257, "band_gap_with_spin_orbit_eV": 0.0, "states_at_fermi_level_with_spin_orbit_per_eV_per_atom": 0.68, "dimensions_of_bonding": 3, "is_polar": true, "nearest_neighbours_Å": {"Zr–Zr": 2.97, "Zr–Bi": 3.05, "Zr–In": 3.05}, "neighbours": {"Zr1": "10 Zr (8 at 2.97 to 3.23 and 2 at 3.75 Å), 2 Bi at 3.33 Å and 2 In at 3.40 Å", "Zr2": "10 Zr (8 at 2.97 to 3.24 and 2 at 3.75 Å), 2 In at 3.34 Å and 2 Bi at 3.40 Å", "Zr3": "8 Zr at 2.97 to 3.66 Å, 2 In at 3.05 and 3.15 Å and 2 Bi at 3.13 Å", "Zr4": "8 Zr (7 at 2.97 to 3.27 and 1 at 3.67 Å), 2 Bi at 3.05 and 3.15 Å and 2 In at 3.13 Å", "In": "12 Zr at 3.05 to 3.40 Å [anticuboctahedron]", "Bi": "12 Zr at 3.05 to 3.40 Å [anticuboctahedron]"}, "lowest_mixture_of_other_formulas": [{"formula": "Zr3Bi", "space_group": "I-4", "share_of_atoms": 0.5, "formation_energy_eV_per_atom": -0.324, "structure_is_from": "the Materials Project"}, {"formula": "Zr3In", "space_group": "Pm-3m", "share_of_atoms": 0.5, "formation_energy_eV_per_atom": -0.298, "structure_is_from": "the Materials Project"}], "energy_above_that_mixture_meV_per_atom": 39}, "structure": {"cell": {"a": 5.221, "b": 6.745, "c": 10.358}, "sites": [["Zr", "2a", 0, 0, 0], ["Zr", "2b", 0.5, 0, 0.2604], ["Zr", "4d", 0, 0.2288, 0.7262], ["Zr", "4e", 0.5, 0.228, 0.5352], ["In", "2a", 0, 0, 0.4612], ["Bi", "2b", 0.5, 0, 0.8002]], "relaxed_in": "r²SCAN", "before_relaxation": {"source": "a calculated one from the Alexandria database", "space_group": "Amm2", "cell": {"a": 5.239, "b": 6.455, "c": 10.816}, "sites": [["Zr", "2a", 0, 0, 0], ["Zr", "2b", 0.5, 0, 0.3115], ["Zr", "4d", 0, 0.2462, 0.7443], ["Zr", "4e", 0.5, 0.2464, 0.5674], ["In", "2a", 0, 0, 0.4894], ["Bi", "2b", 0.5, 0, 0.8219]]}}, "notes_on_the_results": {"notes": ["The crystal's relaxation moved far from the starting structure.", "No lower state came from starting with parallel or opposed spins. The first, coarse run had moments, which died in the relaxation."]}, "run_times": {"relaxation_and_ground_state": ["The learned potential PET-MAD, first guess at the structure, which DFT may not use (8 atoms): 14 s on 4 vCPUs (AMD EPYC).", "Our DFT code, r²SCAN single point, 8 runs (8 atoms): from 9 s (192 k-points, light settings) to 34 s (480 k-points) on 4 vCPUs (AMD EPYC), summing to 2.9 min.", "Our DFT code, r²SCAN single point, 4 runs (16 atoms, spin-polarised, light settings): from 15 s (96 k-points) to 37 s (126 k-points) on 16 vCPUs (AMD EPYC), summing to 1.7 min.", "Our DFT code, r²SCAN relaxation, 2 runs (8 atoms, 216 k-points, spin-polarised, 8 steps): 32 to 36 s each on 16 vCPUs (AMD EPYC).", "Our DFT code, r²SCAN single point with band energies (8 atoms, 240 k-points, bands at 218 k-points): 19 s on 16 vCPUs (AMD EPYC).", "Our DFT code, r²SCAN single point with density of states (8 atoms, 126 k-points, 1,008-point k-mesh for the density of states): 12 s on 16 vCPUs (AMD EPYC).", "Our DFT code, r²SCAN+SOC single point with density of states (8 atoms, 126 k-points, 1,008-point k-mesh for the density of states): 39 s on 16 vCPUs (AMD EPYC).", "Together these used 76 vCPU-minutes."]}}